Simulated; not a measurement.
{"formula": "SrGa2S4", "space_group": "Cccm", "property": "refractive index and optical absorption", "method": {"name": "r²SCAN by independent particles, moved to HSE06's gap, without excitons, local fields, phonons or spin–orbit coupling", "program": "dft", "known_error": "In our tests on 54 crystals with direct gaps over 1.2 eV, it missed the refractive index measured below the gap by 3% on average, while Abbe numbers were about a quarter too high, and absorption near the edge was often only half the measured."}, "notes": ["The onsets share the error of HSE06's gap. In our tests on 150 semiconductors to which it gave 1 to 4 eV, HSE06 missed the measured gap by 0.3 eV on average, and was up to about 1 eV too narrow in ionic ones.", "Coordinates of k are in the reciprocal axes of the conventional cell.", "The remaining notes are on the crystal's structure and ground state.", "A real form can lie above another if it is made at high pressure or temperature. DFT can also misrank two forms, as r²SCAN puts rutile above anatase, and hcp Co above bcc.", "The gap in r²SCAN is typically 20 to 30% too narrow, by our tests."], "caution": "The crystal's structure or ground state is in some doubt; see the notes after the results.", "structure": {"cell": {"a": 6.022, "b": 10.508, "c": 10.566}, "sites": [["Sr", "4a", 0, 0, 0.25], ["Ga", "8l", 0.0012, 0.2631, 0], ["S", "8k", 0.25, 0.25, 0.1636], ["S", "8l", 0.2317, 0.9133, 0]], "relaxed_in": "r²SCAN", "starting_structure": "a calculated one from the Materials Project"}, "values": {"refractive_index_at_long_wavelengths": 2.19, "electronic_permittivity": 4.81, "refractive_index_at_589_nm": 2.27, "refractive_index_at_589_nm_by_polarisation": {"along a": 2.38, "along b": 2.21, "along c": 2.21}, "birefringence_at_long_wavelengths": 0.145, "birefringence_at_589_nm": 0.162, "abbe_number": 22, "onset_of_direct_absorption_at_1_per_μm_eV": 4.63, "onset_above_band_gap_eV": 0.77, "onset_of_direct_absorption_at_10_per_μm_eV": 4.81, "direct_absorption_at_589_nm_per_μm": 0, "efficiency_of_an_ideal_solar_cell_0.5_μm_thick_by_direct_absorption_percent": 0.0}, "ground_state": {"method": "r²SCAN", "program": "dft", "energy_above_hull_meV_per_atom": 14, "magnetic_order": "none"}, "notes_on_the_results": {"notes": ["Every transition is moved up by 0.73 eV, which makes the least direct gap 3.94 eV, as in HSE06. The band gap in HSE06 is 3.86 eV, and without phonons nothing is absorbed between the two.", "The transition across r²SCAN's least direct gap, at the zone-boundary point k = (0, 1, 0), is forbidden or nearly so: its Kane energy 2|p|²/m is under 0.01 eV. The first transition at that point whose mean Kane energy is 1 eV or more lies 1.64 eV higher.", "Direct absorption that is under 1 per μm, but can still matter in a thick piece, begins at the least direct gap of 3.94 eV.", "Some polarisation reaches 1 per μm at 4.61 eV, and at 4.72 eV all of them do, a spread of 0.11 eV. By axis, it is first reached at 4.72 eV along a, 4.61 eV along b and 4.63 eV along c.", "Up to 11 eV, the mean ε₂, smoothed, has a peak of 10 at 7.3 eV.", "The remaining notes are on the crystal's structure and ground state.", "The crystal lies 14 meV per atom above another structure of this formula, one from the Materials Project in space group Fddd."]}, "run_times": {"this_property": ["HSE06 single point with band energies (14 atoms, 18 k-points, bands at 2 k-points): 45 s on 16 vCPUs (AMD EPYC).", "r²SCAN single point with independent-particle optics, 2 runs (14 atoms, 48 k-points): 14 s (1 k-point for the optics, 38 empty bands) and 4.2 min (72 empty bands) on 4 vCPUs (AMD EPYC).", "Together these used 30 vCPU-minutes."]}}